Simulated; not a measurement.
{"formula": "Ca3AlAs3", "space_group": "Cmce", "property": "refractive index and optical absorption", "method": {"name": "r²SCAN+rVV10 by independent particles, moved to HSE06's gap, without excitons, local fields, phonons or spin–orbit coupling", "program": "dft", "known_error": "In our tests on 54 crystals with direct gaps over 1.2 eV, it missed the refractive index measured below the gap by 3% on average, while Abbe numbers were about a quarter too high, and absorption near the edge was often only half the measured."}, "notes": ["The onsets share the error of HSE06's gap. In our tests on 150 semiconductors to which it gave 1 to 4 eV, HSE06 missed the measured gap by 0.3 eV on average, and was up to about 1 eV too narrow in ionic ones.", "The remaining notes are on the crystal's structure and ground state.", "The gap in r²SCAN+rVV10 is typically 20 to 30% too narrow, by our tests."], "caution": "Some of these results are doubtful; see the notes after them.", "values": {"refractive_index_at_long_wavelengths": 2.86, "electronic_permittivity": 8.19, "refractive_index_at_589_nm": 3.4, "refractive_index_at_589_nm_by_polarisation": {"along a": 3.46, "along b": 3.3, "along c": 3.44}, "birefringence_at_long_wavelengths": 0.06, "birefringence_at_589_nm": 0.158, "abbe_number": null, "onset_of_direct_absorption_at_1_per_μm_eV": 2.07, "onset_above_band_gap_eV": 0.45, "onset_of_direct_absorption_at_10_per_μm_eV": 2.53, "direct_absorption_at_589_nm_per_μm": 1.4, "efficiency_of_an_ideal_solar_cell_0.5_μm_thick_by_direct_absorption_percent": 18.4}, "structure": {"cell": {"a": 18.314, "b": 6.319, "c": 12.086}, "sites": [["Ca", "8f", 0, 0.1757, 0.1501], ["Ca", "16g", 0.1781, 0.1866, 0.8684], ["Al", "8d", 0.4138, 0, 0], ["As", "8f", 0, 0.2193, 0.3925], ["As", "16g", 0.1606, 0.2166, 0.6228]], "relaxed_in": "r²SCAN+rVV10", "starting_structure": "a guess, made by putting other elements into another crystal's structure, and relaxing or resizing it with learned potentials"}, "ground_state": {"method": "r²SCAN+rVV10", "program": "dft", "energy_above_hull_meV_per_atom": 27, "magnetic_order": "none"}, "notes_on_the_results": {"notes": ["Every transition is moved up by 0.33 eV, which makes the least direct gap 1.62 eV, as in HSE06. That is also its band gap.", "The transition across r²SCAN+rVV10's least direct gap, at Γ, is forbidden or nearly so: its Kane energy 2|p|²/m is under 0.01 eV. The first transition at that point whose mean Kane energy is 1 eV or more lies 0.94 eV higher.", "Direct absorption that is under 1 per μm, but can still matter in a thick piece, begins at the least direct gap of 1.62 eV.", "Some polarisation reaches 1 per μm at 2.04 eV, and at 2.16 eV all of them do, a spread of 0.11 eV. By axis, it is first reached at 2.16 eV along a, 2.14 eV along b and 2.04 eV along c.", "Up to 9 eV, the mean ε₂, smoothed by 0.1 eV, has a peak of 13 at 4.1 eV.", "Light of 589 nm lies above the direct gap, so the index there is the real part of a complex one, which we haven't tested and which can change fast with the wavelength. The mean index rises by 0.4561 from 656 to 486 nm, for an Abbe number of 5.3, which doesn't count, since the crystal absorbs at or near those wavelengths.", "Sunlight (AM1.5G) offers 24.8 mA/cm² above the band gap of 1.62 eV, of which a film 500 nm thick on a mirror, with no reflection at its front, absorbs 15.3. With only the radiative loss of a perfect absorber with that gap, a film's efficiency would be 18.4%.", "Spin–orbit coupling, which is left out, narrows the band gap by 0.07 eV, and may move the onsets by as much.", "The remaining notes are on the crystal's structure and ground state.", "The crystal lies 27 meV per atom above another structure of this formula, one from the Materials Project in space group Pnma."]}, "run_times": {"this_property": ["HSE06 single point with band energies (28 atoms, 12 k-points, bands at 3 k-points): 37 s on 32 vCPUs (AMD EPYC).", "r²SCAN+rVV10 single point with independent-particle optics (28 atoms, 45 k-points, 343 bands, k·p interpolation between the k-points): 88 s on 16 vCPUs (AMD EPYC).", "r²SCAN+rVV10 single point with independent-particle optics (28 atoms, 45 k-points, 1 k-point for the optics, 102 empty bands): 32 s on 16 vCPUs (AMD EPYC).", "Together these used 52 vCPU-minutes."]}}